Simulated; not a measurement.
{"fragment": "C2", "formula": "C2", "face": "RhAl(110)", "about": "Part of a network of reactions for the thermal atomic layer deposition of RhAl on itself. The slab was cut from the crystal at rev-vdW-DF2's lattice (a = 2.990 Å), and is 6.4 Å thick, with its lowest 50% of atoms held and Al and Rh outermost. In rev-vdW-DF2 it had the lowest surface energy of 8 endings of 5 low-index faces that aren't polar, each in its smallest cell, at chemical potentials midway between those of the film's equilibria with its two neighbouring solids. In rev-vdW-DF2's tests of this slab with Cl, CO and an adatom, a finer k-mesh than the energies' moved an energy of adsorption by up to 0.04 eV (2.3%), a wider cell (where the site was the same) by 0.009 eV (0.5%), and more held layers by 0.06 eV (3.7%), where the percentages are of those energies' mean size.", "method": "Plane-wave PAW DFT. rev-vdW-DF2 made the structures and vibrations, from starts that learned potentials proposed, and r²SCAN+rVV10, optB88-vdW and RPBE are single points on those structures. optB88-vdW is close kin to rev-vdW-DF2, so their agreement shows little, and RPBE has no dispersion, so it binds large fragments too weakly. A star marks what is adsorbed. Each fragment is alone in its cell on a clean face, where a film that grows is crowded and rough. Energies are electronic, with no zero-point energy unless they say so. The slab is Al32Rh32, with its lowest 32 atoms held, in a cell of 1.01 nm² by 20 Å, with a dipole correction. Its k-mesh is 2×2 shifted for structures and 3×3 for energies, which are extrapolated from a Gaussian smearing of 0.2 eV. Each energy had a search for lower electronic states. rev-vdW-DF2's also tested for a magnet, and the other methods have spin only where it found one. Free molecules and solids were relaxed in rev-vdW-DF2 too, in cells and meshes of their own, and each method has one cutoff for them and the slab. Atoms count as bonded within 1.22 times the sum of their covalent radii plus 0.1 Å, and hollows of different stacking aren't told apart. Wavenumbers are with the slab held still, so by the reduced mass the stretch of a bond to one of its atoms is too low, by up to about half where that atom is much the lighter.", "search": "The learned potential PET-MAD relaxed 40 starts, which were made by docking it at random sites. It then tried 16 changes to the lowest. Another learned potential relaxed 48 more starts. DFT relaxed 2 of the proposed structures.", "known_errors": ["Against 9 binding energies of H, O and small molecules on Ru, Rh and Ir, derived from measurements, the mean absolute error was 0.33 eV (29% of the mean size) in rev-vdW-DF2, 0.49 (43%) in r²SCAN+rVV10, 0.33 (29%) in optB88-vdW and 0.29 (25%) in RPBE. In rev-vdW-DF2, all of them were too strong. RPBE's error is mostly that of NH₃ and two alkanes, which it binds too weakly or not at all. In rev-vdW-DF2, 7 differences between them of over 0.2 eV (0.61 on average) were 25% off, and 100% had the right sign. So rev-vdW-DF2 missed our pass mark (0.2 eV and 25%, with differences under 50% off and 85% right in sign). Trends between faces are barely tested. No measured case had a halogen, a precursor or a large ligand, or was on Mo or a compound.", "No measured case had B, Si, P, a bare cluster or a C–C scission, and the error in an energy of formation grows with each atom.", "A random 75 early fragments were searched again, about three times as hard and from another seed. In rev-vdW-DF2 that found a state over 0.1 eV lower (3% of a mean formation energy) in 6 of them, by at most 0.8 eV. The larger ones among them had had about 50 to 65 starts on PET-MAD, where later ones have 112."], "formation_energy_eV": {"reaction": "2 CH4(g) → C2* + 4 H2(g)", "rev-vdW-DF2": 3.74, "r²SCAN+rVV10": 3.96, "optB88-vdW": 3.74, "RPBE": 4.37, "range": "0.63 eV, 16% of their mean size (0.22 eV without RPBE)", "signs": "agree"}, "formation_energy_per_atom_eV": {"rev-vdW-DF2": 1.87, "r²SCAN+rVV10": 1.98, "optB88-vdW": 1.87, "RPBE": 2.18}, "in_rev-vdW-DF2": {"bonded": "C to 2 Al and 1 Rh (×2)", "bonds_to_the_slab_Å": {"C1–Rh(s)": [2.02], "C1–Al(s)": [2.16, 2.16], "C2–Rh(s)": [2.02], "C2–Al(s)": [2.16, 2.16]}, "own_bonds_Å": {"C1–C2": 1.29}, "bader_charge_e": -1.48, "bader_charges_e": {"C1": -0.74, "C2": -0.74}, "work_function_eV": {"clean": 5.05, "with_it": 5.17}, "d_band_centre_of_the_bonded_atoms_when_clean_eV": -1.62, "largest_move_of_a_slab_atom_Å": 0.15, "wavenumbers_cm-1": "331 382 394 457 458 1590", "poses_and_their_eV_above_it_on_the_structures_mesh": [["C to 2 Al and 1 Rh (×2)", 0.0], ["C to 1 Al and 2 Rh (×2)", 0.2]], "structure_Å": "C1 0.00 0.00 1.20; C2 1.06 -0.75 1.19; Al(s) 1.47 0.95 -0.07; Al(s) -0.41 -1.70 -0.07; Rh(s) -1.27 0.90 -0.10; Rh(s) 2.32 -1.64 -0.10"}, "run_times": ["a search for a fragment's poses with the learned potential PET-MAD (66 atoms): 84 s on 16 vCPUs (AMD EPYC).", "relaxations with a learned potential, and not DFT (66 atoms): 4 s on one shared H100.", "rev-vdW-DF2 relaxation of a slab, 3 runs (64 to 66 atoms): 21 to 31 s each on 16 vCPUs (AMD EPYC).", "rev-vdW-DF2 single point on a slab, with a search for lower electronic states, 3 runs (64 to 66 atoms): 17 to 195 s each on 16 vCPUs (AMD EPYC).", "r²SCAN+rVV10 single point on a slab, with a search for lower electronic states, 2 runs (64 to 66 atoms): 73 to 75 s each on 16 vCPUs (AMD EPYC).", "optB88-vdW single point on a slab, with a search for lower electronic states, 2 runs (64 to 66 atoms): 27 to 32 s each on 16 vCPUs (AMD EPYC).", "RPBE single point on a slab, with a search for lower electronic states, 2 runs (64 to 66 atoms): 17 to 27 s each on 16 vCPUs (AMD EPYC).", "rev-vdW-DF2 force constants of an adsorbate by finite differences in the DFT code (66 atoms): 119 s on 16 vCPUs (AMD EPYC)."]}